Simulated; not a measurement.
{"material": "amorphous SiO₂/largely crystalline HfO₂ with an oxide layer of 75% Zr and 25% Sn", "family": "dipole layers between amorphous silica and largely crystalline hafnia", "design": {"dopant": "Zr", "codopant": "Sn", "share": 25}, "added_cations_1e14_per_cm2": {"Sn": 1.81, "Zr": 5.44}, "method": "Learned potentials made this structure. NEP89 quenched the two films, and PET-MAD relaxed them, and then, with every mass set to 25 u, melted the middle of the stack at 5000 K, held it at 3200 K for 4.5 ps, cooled it to 1400 K in 9 ps and then to 100 K, and relaxed it. r²SCAN at 500 eV (PAW, Γ point, dipole correction) then relaxed it for up to 12 steps, towards 0.12 eV/Å. Atoms tagged 0 stayed where the potentials put them, and those tagged 2 moved as one body. The undoped stacks' and crystalline oxides' values were calculated beforehand in the DFT code, with the same PAW files. A threshold shift is the vacuum step of a blank, which is the same stack with a layer of HfO₂, less this stack's.", "check_against_measurements": "This method missed its check: for six elements, differences between mean shifts were 0.32 V off, where 0.25 was allowed and predicting no change gives 0.44. That supports a large change's direction, and not its size. The other quantities are unchecked. No measured shift was compared for Sn. No measured shift was compared for Zr.", "limits": "There is no silicon channel, gate metal or fixed charge, and the layer was put at the interface by hand. The potentials have no explicit long-range electrostatics. PET-MAD's energies favour large dipoles more than r²SCAN's do, so it probably exaggerates differences between layers. The slab's free faces can set its gap. The melt's height is fixed by an assumed volume for each oxide, which the added thickness mostly repeats.", "note": "This is one small glass. Its step scatters from glass to glass by 0.6 to 1.2 V, depending on the layer, so only the mean of many is a prediction. A state's shares are as the DFT code divides it among the atoms, and another division would give other shares.", "zero_of_the_shifts": "The blank only adds HfO₂ to HfO₂, which should shift nothing, yet its vacuum step lies 0.26 ± 0.05 V from that of the stack with no layer, for an unknown cause. So the zero of these shifts is unsure by about that much, and those from the blank were mostly more negative than the measured ones. This layer's mean shift is negative from the blank and positive from the stack with no layer, so the calculation doesn't show which way it moves a threshold.", "threshold_shift_of_all_cells_V": {"mean": -0.15, "standard_error": 0.069, "cells": 124, "mean_from_the_stack_with_no_layer": 0.107}, "r2SCAN": {"vacuum_step_hafnia_less_silica_eV": -0.492, "slab_gap_eV": 2.12, "highest_filled_state_shares": {"O": 0.95, "Si": 0.0, "Hf": 0.04, "Zr": 0.0, "Sn": 0.0}, "lowest_empty_state_shares": {"O": 0.51, "Si": 0.02, "Hf": 0.01, "Zr": 0.05, "Sn": 0.42}, "threshold_shift_V": -0.903, "largest_force_left_eV_per_angstrom": 0.421, "dopants": {"Sn": {"effective_coordination_number": 3.88, "oxygen_bond_angstrom": 1.959, "share_of_its_oxygens_on_Si": 0.5, "share_of_its_oxygens_on_Hf": 0.12}, "Zr": {"effective_coordination_number": 4.86, "oxygen_bond_angstrom": 2.056, "share_of_its_oxygens_on_Si": 0.29, "share_of_its_oxygens_on_Hf": 0.61}}, "Si_O_Si_bridges": 43, "oxygens_on_one_Si": 10, "O_O_bonds": 0}, "structure_from_the_learned_potentials": {"cell_angstrom": [10.5, 10.5, 29.0], "elements": "O O Si O Si O O O O O Si Si O O O O O O O Si O O Si O O O O O Si O O O O Si O Si O Si O O Si O O O Si O O O Si O Si Si Si Si Si O O O O O O O O O Si Si Si Si O Si O Si O O O Hf O O O O O O O Hf Hf O O O O O Hf Hf O O O O O O Hf Hf O O Hf O Hf O O Hf Hf O Hf Hf O O Hf O Hf O O Hf O O O O O O Hf O Hf O O Hf O O O Hf O Hf Hf O O Hf Hf O Zr O Zr Sn O O O O O O O Zr Sn O O Zr O Zr O O O O O Zr", "tags": "111011001000011111000100110010101011101010011011010000000011000001111111212212121112222111212211112111111221122112221222212122221122111211222112111111111111111111111111", "positions_angstrom": [[2.788, 3.624, 11.965], [10.223, 4.676, 9.344], [2.096, 0.487, 9.383], [2.556, 7.418, 8.559], [10.478, 1.583, 11.24], [0.078, 2.519, 12.54], [2.048, 0.667, 7.732], [3.734, 3.728, 5.798], [1.378, 9.57, 9.693], [0.396, 8.59, 7.514], [4.088, 7.032, 8.208], [5.14, 9.681, 6.679], [4.251, 5.845, 7.121], [9.987, 0.125, 11.735], [5.329, 10.419, 12.189], [7.693, 3.673, 12.105], [0.225, 7.263, 9.773], [8.974, 8.592, 17.73], [7.866, 5.01, 7.409], [4.957, 4.532, 6.482], [5.914, 10.472, 7.881], [8.301, 10.466, 9.041], [1.022, 4.642, 8.372], [4.654, 8.32, 7.418], [6.916, 1.595, 10.52], [6.348, 8.998, 10.039], [7.579, 8.41, 7.71], [7.849, 2.363, 8.148], [10.382, 2.515, 14.185], [9.134, 9.117, 5.637], [0.852, 5.45, 11.58], [1.551, 3.405, 7.46], [7.109, 4.378, 9.718], [1.189, 8.236, 8.862], [7.339, 1.32, 13.094], [10.237, 5.878, 10.471], [7.481, 8.91, 12.374], [7.139, 3.821, 8.228], [4.921, 7.988, 11.866], [9.204, 5.132, 5.266], [2.317, 4.916, 11.128], [6.347, 9.361, 5.604], [3.873, 10.435, 6.006], [2.25, 4.789, 9.478], [6.073, 9.113, 11.638], [7.524, 7.031, 5.523], [6.171, 5.781, 11.661], [1.315, 1.578, 10.301], [2.306, 0.413, 6.148], [3.505, 0.367, 10.186], [7.704, 5.474, 5.86], [7.001, 9.549, 8.704], [0.225, 5.644, 5.654], [2.143, 3.384, 5.918], [7.676, 8.526, 6.084], [5.615, 3.677, 7.699], [6.231, 4.824, 5.454], [2.024, 1.841, 5.415], [4.934, 6.646, 9.507], [9.414, 2.156, 10.176], [0.423, 7.21, 5.198], [0.58, 5.734, 7.247], [1.295, 9.807, 5.482], [1.266, 4.502, 5.089], [0.193, 8.676, 5.922], [4.872, 6.566, 11.127], [7.469, 4.955, 11.166], [8.137, 1.506, 9.48], [8.764, 5.939, 11.124], [6.776, 2.314, 11.979], [5.251, 2.833, 11.962], [4.011, 3.15, 12.952], [9.152, 6.867, 22.076], [7.448, 2.991, 19.617], [7.402, 9.62, 23.85], [5.655, 8.331, 23.47], [3.997, 0.271, 20.269], [2.156, 4.348, 21.887], [4.137, 5.485, 16.692], [3.906, 1.937, 23.909], [9.093, 5.699, 18.441], [7.379, 0.193, 20.313], [3.994, 8.232, 19.864], [9.158, 3.089, 23.474], [0.404, 0.503, 22.376], [5.66, 4.339, 21.89], [0.408, 1.938, 23.903], [2.147, 5.443, 18.369], [5.607, 0.401, 18.211], [7.422, 8.247, 19.85], [9.153, 8.332, 23.469], [9.064, 9.554, 19.691], [3.899, 9.622, 23.844], [7.403, 7.18, 23.897], [9.544, 3.797, 14.662], [5.658, 8.234, 17.869], [3.9, 5.504, 20.193], [9.086, 0.646, 18.296], [7.404, 5.748, 22.37], [0.54, 1.468, 18.5], [0.638, 0.405, 16.581], [5.794, 5.697, 18.498], [5.677, 9.499, 19.747], [2.282, 0.253, 18.428], [2.184, 9.242, 19.708], [3.901, 7.182, 23.896], [3.904, 4.377, 23.842], [2.109, 4.071, 19.807], [3.872, 1.615, 18.562], [0.4, 9.623, 23.841], [3.902, 5.751, 22.37], [9.289, 10.125, 16.36], [7.712, 6.294, 16.323], [7.408, 1.935, 23.911], [3.905, 0.503, 22.382], [0.406, 4.378, 23.838], [3.868, 6.628, 18.381], [5.658, 9.59, 21.892], [2.155, 6.87, 22.072], [5.658, 3.086, 23.477], [2.157, 1.618, 22.088], [9.31, 3.151, 17.747], [5.654, 6.864, 22.08], [0.292, 8.279, 19.708], [2.152, 9.594, 21.886], [9.156, 4.343, 21.887], [2.157, 3.089, 23.472], [5.657, 1.614, 22.095], [7.366, 2.083, 17.717], [0.384, 0.262, 20.187], [9.155, 1.618, 22.09], [7.406, 0.501, 22.383], [0.419, 5.504, 20.213], [3.82, 2.069, 16.36], [2.102, 10.137, 13.529], [2.153, 8.334, 23.466], [2.118, 2.74, 18.256], [5.695, 4.183, 19.813], [0.403, 5.753, 22.365], [7.409, 4.376, 23.845], [9.148, 9.593, 21.89], [9.14, 4.164, 19.774], [0.563, 6.681, 18.335], [0.404, 7.182, 23.892], [4.926, 3.832, 16.129], [7.404, 0.458, 16.32], [5.656, 9.643, 16.349], [3.404, 0.157, 12.194], [3.836, 9.973, 15.843], [1.325, 2.474, 14.872], [6.299, 8.486, 14.969], [7.045, 3.484, 16.311], [3.568, 1.682, 13.499], [7.435, 5.46, 20.313], [3.439, 5.995, 11.524], [8.68, 10.363, 13.191], [7.734, 7.234, 14.361], [2.224, 7.918, 18.078], [0.298, 2.954, 19.971], [2.415, 0.817, 15.293], [5.434, 2.98, 18.117], [7.395, 6.885, 18.345], [3.904, 2.985, 20.079], [0.126, 6.007, 16.499], [9.604, 1.097, 14.584], [4.485, 4.048, 14.172], [9.048, 8.985, 14.699], [9.114, 4.757, 16.34]]}, "structure_after_r2SCAN": {"cell_angstrom": [10.5, 10.5, 29.0], "elements": "O O Si O Si O O O O O Si Si O O O O O O O Si O O Si O O O O O Si O O O O Si O Si O Si O O Si O O O Si O O O Si O Si Si Si Si Si O O O O O O O O O Si Si Si Si O Si O Si O O O Hf O O O O O O O Hf Hf O O O O O Hf Hf O O O O O O Hf Hf O O Hf O Hf O O Hf Hf O Hf Hf O O Hf O Hf O O Hf O O O O O O Hf O Hf O O Hf O O O Hf O Hf Hf O O Hf Hf O Zr O Zr Sn O O O O O O O Zr Sn O O Zr O Zr O O O O O Zr", "tags": "111011001000011111000100110010101011101010011011010000000011000001111111212212121112222111212211112111111221122112221222212122221122111211222112111111111111111111111111", "positions_angstrom": [[2.848, 3.645, 11.89], [10.225, 4.698, 9.355], [2.216, 0.444, 9.36], [2.556, 7.418, 8.559], [10.608, 1.655, 11.093], [0.086, 2.716, 12.297], [2.048, 0.667, 7.732], [3.734, 3.728, 5.798], [1.442, 9.565, 9.696], [0.396, 8.59, 7.514], [4.088, 7.032, 8.208], [5.14, 9.681, 6.679], [4.251, 5.845, 7.121], [9.985, 0.264, 11.649], [5.47, 10.454, 12.14], [7.768, 3.792, 12.121], [0.224, 7.294, 9.782], [9.039, 8.909, 17.564], [7.866, 5.01, 7.409], [4.957, 4.532, 6.482], [5.914, 10.472, 7.881], [8.32, 10.455, 8.993], [1.022, 4.642, 8.372], [4.654, 8.32, 7.418], [7.232, 1.599, 10.641], [6.501, 8.974, 10.105], [7.579, 8.41, 7.71], [7.849, 2.363, 8.148], [10.526, 2.748, 13.946], [9.134, 9.117, 5.637], [0.868, 5.481, 11.577], [1.551, 3.405, 7.46], [7.126, 4.384, 9.725], [1.189, 8.236, 8.862], [7.278, 1.496, 13.192], [10.256, 5.907, 10.466], [7.516, 8.77, 12.51], [7.139, 3.821, 8.228], [4.921, 8.016, 11.891], [9.204, 5.132, 5.266], [2.329, 4.953, 11.108], [6.347, 9.361, 5.604], [3.873, 10.435, 6.006], [2.252, 4.812, 9.467], [6.112, 9.079, 11.666], [7.524, 7.031, 5.523], [6.21, 5.865, 11.661], [1.544, 1.554, 10.354], [2.306, 0.413, 6.148], [3.654, 0.296, 10.114], [7.704, 5.474, 5.86], [7.001, 9.549, 8.704], [0.225, 5.644, 5.654], [2.143, 3.384, 5.918], [7.676, 8.526, 6.084], [5.615, 3.677, 7.699], [6.231, 4.824, 5.454], [2.024, 1.841, 5.415], [4.958, 6.692, 9.51], [9.68, 2.108, 9.863], [0.423, 7.21, 5.198], [0.58, 5.734, 7.247], [1.295, 9.807, 5.482], [1.266, 4.502, 5.089], [0.193, 8.676, 5.922], [4.876, 6.602, 11.122], [7.492, 5.031, 11.136], [8.278, 1.495, 9.419], [8.777, 6.022, 11.11], [6.854, 2.446, 11.976], [5.334, 2.934, 11.783], [4.13, 3.266, 12.834], [9.225, 7.261, 21.899], [7.514, 3.421, 19.425], [7.476, 10.014, 23.672], [5.728, 8.725, 23.292], [4.105, 0.663, 20.076], [2.23, 4.741, 21.709], [4.222, 5.847, 16.455], [3.98, 2.331, 23.731], [9.068, 6.038, 18.138], [7.462, 0.597, 20.105], [4.093, 8.634, 19.555], [9.232, 3.482, 23.297], [0.477, 0.897, 22.198], [5.734, 4.733, 21.712], [0.481, 2.331, 23.726], [2.181, 5.826, 18.153], [5.728, 0.888, 18.057], [7.521, 8.614, 19.807], [9.226, 8.726, 23.291], [9.167, 9.944, 19.59], [3.973, 10.015, 23.667], [7.477, 7.573, 23.719], [9.684, 4.003, 14.47], [5.954, 8.76, 17.692], [3.947, 5.905, 19.975], [9.164, 0.991, 18.135], [7.477, 6.142, 22.192], [0.605, 1.891, 18.372], [0.702, 0.812, 16.436], [5.844, 6.168, 18.302], [5.769, 9.932, 19.606], [2.337, 0.666, 18.303], [2.256, 9.617, 19.533], [3.975, 7.575, 23.718], [3.977, 4.77, 23.664], [2.174, 4.482, 19.636], [3.928, 2.029, 18.433], [0.473, 10.016, 23.663], [3.976, 6.144, 22.192], [9.384, 10.504, 16.307], [7.765, 6.518, 15.659], [7.482, 2.329, 23.733], [3.978, 0.897, 22.204], [0.479, 4.772, 23.66], [3.862, 6.982, 18.153], [5.731, 9.984, 21.714], [2.228, 7.264, 21.894], [5.732, 3.479, 23.299], [2.23, 2.011, 21.91], [9.438, 3.473, 17.572], [5.727, 7.257, 21.902], [0.349, 8.663, 19.52], [2.225, 9.987, 21.709], [9.23, 4.736, 21.709], [2.23, 3.483, 23.295], [5.731, 2.008, 21.917], [7.428, 2.456, 17.604], [0.431, 0.651, 20.024], [9.228, 2.012, 21.913], [7.479, 0.894, 22.206], [0.437, 5.91, 19.972], [3.949, 2.371, 16.184], [2.21, 10.368, 13.452], [2.226, 8.727, 23.288], [2.192, 3.143, 18.08], [5.743, 4.628, 19.63], [0.477, 6.146, 22.187], [7.482, 4.77, 23.667], [9.222, 9.987, 21.712], [9.217, 4.57, 19.601], [0.587, 7.07, 18.12], [0.478, 7.576, 23.714], [5.034, 4.193, 15.95], [7.528, 0.828, 16.141], [5.666, 10.176, 16.281], [3.54, 0.299, 12.123], [3.794, 10.222, 15.942], [1.494, 2.73, 14.549], [6.025, 8.919, 14.786], [7.167, 3.848, 16.176], [3.826, 1.788, 13.442], [7.514, 5.891, 20.105], [3.438, 6.047, 11.5], [8.705, 10.657, 13.11], [7.589, 7.927, 14.407], [2.237, 8.296, 17.882], [0.369, 3.356, 19.817], [2.519, 1.103, 15.211], [5.481, 3.424, 17.939], [7.47, 7.308, 18.352], [3.972, 3.399, 19.917], [0.164, 6.334, 16.273], [9.755, 1.306, 14.353], [4.595, 4.267, 13.969], [9.054, 9.255, 14.629], [9.232, 5.014, 16.109]]}, "run_times": ["melt and quench of 2 cells with the learned potential PET-MAD, 64 runs (168 atoms): 4,384 to 7,392 s each on 4 vCPUs (AMD EPYC).", "r²SCAN relaxation, 128 runs (168 atoms): 112 to 1,447 s each on 16 vCPUs (AMD EPYC, Intel Xeon).", "HSE06 single point, 4 runs (168 atoms): 461 to 690 s each on 16 vCPUs (AMD EPYC, Intel Xeon)."]}